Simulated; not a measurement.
{"formula": "MnPdRhS4", "space_group": "Imma", "property": "magnetocrystalline anisotropy and orbital moments", "method": {"name": "r²SCAN with spin–orbit coupling, in the projected form, by second variation, summed by tetrahedra, without the spins' canting", "program": "dft", "known_error": "On 20 ferromagnetic metals in our tests, given their measured structures and orders, it had the measured easy direction for 16 and the anisotropy constant within a factor of two for 10, but another order can reverse its sign. r²SCAN has no unique form for spins that can tilt. On 60 random magnets with small cells, in the DFT code but with smearing, older PAW data and coarser k-meshes, the spin–orbit part in its multicollinear form, which we trust less, differed from the projected form's by a median of 21%, and had the other sign for 6."}, "notes": ["The anisotropy field is 2K/M, the magnetic hardness is √(K/μ₀M²), and the bound on the energy product is for a coercivity as large as that field.", "The anisotropy is for 0 K, and includes the dipolar energy. We haven't tested the orbital moments against measurements.", "An element's sites are numbered as they come in the structure.", "The remaining notes are on the crystal's structure and ground state.", "Without a U, r²SCAN can turn an insulating sulfide or selenide with moments into a metal, as r²SCAN did GaV₄S₈ in our tests, though most such metals had no gap in HSE06 either.", "r²SCAN can give a metal moments that are too large, or that the real one lacks, and can choose the wrong order."], "caution": "Some of these results are doubtful; see the notes after them.", "values": {"anisotropy_constant_MJ_per_m3": 0.044, "anisotropy_energy_meV_per_magnetic_atom": 0.034, "easy_axis": "a", "hard_axis": "c", "direction_is_clear_of_the_k_point_error": true, "anisotropy_field_T": 0.44, "magnetic_hardness_parameter": 0.94, "bound_on_the_energy_product_kJ_per_m3": 13, "spin_magnetisation_T": 0.25, "orbital_moments_μB": {"spins along a": {"Pd": 0.028, "Rh": -0.003, "S2": 0.002}, "spins along b": {"Pd": 0.042, "Rh": 0.005, "S2": 0.001}}}, "structure": {"cell": {"a": 6.969, "b": 7.105, "c": 9.853}, "sites": [["Mn", "4c", 0.25, 0.25, 0.25], ["Pd", "4e", 0, 0.25, 0.6252], ["Rh", "4a", 0, 0, 0], ["S", "8h", 0, 0.0223, 0.2412], ["S", "8i", 0.2252, 0.25, 0.0101]], "relaxed_in": "r²SCAN", "starting_structure": "a calculated one from the Alexandria database"}, "ground_state": {"method": "r²SCAN", "program": "dft", "energy_above_hull_meV_per_atom": 57, "magnetic_order": "ferrimagnetic"}, "notes_on_the_results": {"notes": ["Spin–orbit coupling is added to the collinear state by second variation. In r²SCAN the spin moments within atomic spheres are Mn 3.21, Pd −0.26, Rh −0.06, S1 −0.10, S2 −0.08 μB.", "The easiest direction is a. Spins along b cost 0.0335 meV per magnetic atom more, and along c, the hardest, 0.0458. The barrier between the first two is K = 0.044 MJ/m³, to within about 0.009 from the k-points and how they are summed.", "In meV per magnetic atom, the energy along b less that along a is made of −0.0030 from spin–orbit coupling in second variation with smearing, +0.0004 from removing the smearing and +0.0361 from the dipolar fields between the atoms (without a sample's shape). Half the change in each element's spin–orbit energy is Mn +0.0264, Pd +0.0233, Rh −0.0471, S −0.0064. That splits what two elements cause together equally between them, and would add up to the first part if second order were exact.", "Orbital moments are means over a site's atoms, projected on orthogonalised (Löwdin) atomic orbitals, in second variation, and positive where parallel to the atom's spin.", "The elements' parts nearly cancel, so second variation may be far off a self-consistent result.", "The dipolar part is summed over the spin density of the run without spin–orbit coupling. It leaves out each atom's field on itself, taking an atom to be all the points that lie nearest to it. With touching spheres as the atoms, it would be +0.0345 meV per magnetic atom, in place of +0.0361.", "In its projected form, r²SCAN sees the spin density only along the direction that is being tested, so a tilt of the spins away from that direction has no exchange field. Symmetry lets the spins cant when they lie along some of these directions. The projected form leaves out the energy of that canting, which can exceed the whole anisotropy, and reverse its sign.", "The finest k-mesh has 1,536 points. The directions' energies are summed on it by tetrahedra, which have no smearing but converge more slowly with the k-mesh. The density, the spin and orbital moments and the elements' shares have a Gaussian smearing of 0.1 eV. The PAW data and the cutoff, of 528 eV, are the defaults of the DFT code."]}, "run_times": {"this_property": ["r²SCAN single point (14 atoms, 192 k-points, spin-polarised): 47 s on 4 vCPUs (Intel Xeon).", "NumPy and SciPy, dipolar sum over the spin density: 11 s on 4 vCPUs (Intel Xeon).", "r²SCAN single point with force-theorem magnetic anisotropy, continued from the converged state (14 atoms, 192 k-points, 1,536-point k-mesh for the non-self-consistent bands, spin-polarised): 5.6 min on 4 vCPUs (Intel Xeon).", "Together these used 26 vCPU-minutes."]}}